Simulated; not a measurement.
{"formula": "PrAuPb", "space_group": "P6_3/mmc", "property": "orbital make-up of the electronic states", "method": {"name": "r²SCAN, with Löwdin's projections of the states", "program": "our DFT code", "known_error": "In our tests on 61 crystals, our DFT code and VASP agreed within 0.05 eV on a centre and 1 point on a share nine times in ten, but another choice of orbitals often changes a share by 10 to 60% of itself, and typically moves a centre by 0.1 eV, or by 0.3 for an early metal's d and 0.7 for a metal's p."}, "notes": ["Our DFT code projects the states on free atoms' orbitals, made orthogonal by Löwdin's method, and our own script averages over energy, so counts and shares are approximate.", "A shell's centre is the mean energy of the middle 80% of its filled states, over all its element's atoms, and its marks are the means around their 10% and 90% points. Its count includes its share of the bonds, so a formally empty shell has one too.", "Energies are from the Fermi level, and states are counted down to −12 eV, or −17 for Pr 5d, Pb 6s and Pb 6p. A shell may have gaps between its marks, so its centre is a mean and needn't be a level. Weight in a distant band can pull a mark far out, and the centre too.", "Densities of states are of both spins, and are converged to about 5%, except beside narrow peaks and in dips. Those at the Fermi level are averaged over about 0.1 eV, so beside a steep edge they take in its tail.", "The rest of the states lies in shells that aren't named, such as most elements' outer s, or in no orbital, as between the atoms. Most metals' empty p shells aren't projected on, so their neighbours' counts and shares take in part of that weight.", "The d shell of Pr is wide enough to take in part of the neighbours' states, so its weight in the filled states and at the Fermi level can be too high.", "These states are calculated without spin–orbit coupling, which would split Au 5d and Pb 6p.", "The remaining notes are on the crystal's structure and ground state.", "A real form can lie above another if it is made at high pressure or temperature. DFT can also misrank two forms, as r²SCAN puts rutile above anatase, and hcp Co above bcc.", "Pr is calculated as trivalent, with its 4f electrons held in the core, so their moment and levels are left out. Its PAW file is pslibrary's, regenerated with an added f projector that was set by agreement with VASP.", "The ground state's values with spin–orbit coupling are our DFT code's without it, plus the changes that VASP finds in r²SCAN, since our DFT code can't add it with our PAW files that hold 4f electrons in the core."], "values": {"filled_shells": {"Pr 5d": {"electrons_per_atom": 2.1, "centre_eV": -2.33, "lower_mark_eV": -6.9, "upper_mark_eV": -0.4}, "Au 5d": {"electrons_per_atom": 9.6, "centre_eV": -4.87, "lower_mark_eV": -5.6, "upper_mark_eV": -4.0}, "Pb 6s": {"electrons_per_atom": 1.5, "centre_eV": -9.16, "lower_mark_eV": -10.0, "upper_mark_eV": -4.3}, "Pb 6p": {"electrons_per_atom": 3.1, "centre_eV": -2.46, "lower_mark_eV": -5.6, "upper_mark_eV": -0.6}}, "states_at_the_fermi_level_per_eV_per_atom": 0.3, "mean_states_per_eV_per_atom_in_ranges_from_the_fermi_level": {"−1.5 to 0 eV": 0.56, "−0.3 to 0 eV": 0.24, "0 to 0.3 eV": 0.47, "0 to 1.5 eV": 0.5}, "shares_at_the_fermi_level_percent": {"Pr 5d": 68, "Pb 6p": 15, "Au 5d": 8, "Pb 6s": 2, "the rest": 8}, "states_at_the_fermi_level_per_eV_per_atom_of_its_element": {"Pr 5d": 0.61, "Au 5d": 0.071, "Pb 6s": 0.016, "Pb 6p": 0.14}}, "structure": {"cell": {"a": 4.817, "c": 8.023}, "sites": [["Pr", "2a", 0, 0, 0], ["Au", "2c", "1/3", "2/3", 0.25], ["Pb", "2d", "1/3", "2/3", 0.75]], "relaxed_in": "r²SCAN", "starting_structure": "a calculated one from the Materials Project"}, "ground_state": {"method": "r²SCAN", "program": "our DFT code", "energy_above_hull_meV_per_atom": 133, "magnetic_order_without_4f_moments": "none"}, "notes_on_the_results": {"notes": ["Within 1.5 eV of the Fermi level the density of states, per eV and atom and averaged over about 0.1 eV, is highest (0.84) at −0.55 eV. It stays above half of that from −2.28 to −0.38 eV, which reaches beyond those 1.5 eV. Within 1.5 eV of the Fermi level it is lowest (0.21) at +1.30 eV.", "The remaining notes are on the crystal's structure and ground state.", "The crystal lies 133 meV per atom above another structure of this formula, one built by analogy with a form of GdAuPb, in space group F-43m."]}, "run_times": {"this_property": ["Our DFT code, r²SCAN single point with density of states (6 atoms, 405 k-points, 2,048-point k-mesh for the density of states): 38 s on 4 vCPUs (AMD EPYC)."]}}